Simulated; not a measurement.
{"formula": "NaLiGeF6", "space_group": "P312", "property": "electric field gradients and quadrupole couplings", "method": {"name": "r²SCAN", "program": "dft", "known_error": "In our tests on 74 crystals, 83 quadrupole couplings of various elements lay typically 10% from the measured ones, and within 25% four times in five, though small ones can be far off."}, "notes": ["The gradients are for atoms at rest. Vzz is the tensor's principal value of largest size. A coupling is the size of eQVzz/h, for the isotope's tabulated quadrupole moment Q (Stone, IAEA, INDC(NDS)-0833, 2021).", "The remaining notes are on the crystal's structure and ground state.", "The gap of a halide in r²SCAN is typically 25 to 35% too narrow, by our tests."], "values": {"sites": {"Na": {"Vzz_1e21_V_per_m2": -0.28, "asymmetry": 0.0, "Vzz_axis": "along c", "isotope": "23Na", "quadrupole_coupling_size_MHz": 0.695, "highest_NQR_line_MHz": 0.348}, "Li": {"Vzz_1e21_V_per_m2": -0.011, "asymmetry": 0.0, "isotope": "7Li", "quadrupole_coupling_size_MHz": 0.01, "highest_NQR_line_MHz": 0.005}, "Ge": {"Vzz_1e21_V_per_m2": 0.78, "asymmetry": 0.0, "isotope": "73Ge", "quadrupole_coupling_size_MHz": 3.72, "highest_NQR_line_MHz": 0.619}, "F": {"Vzz_1e21_V_per_m2": 13.1, "asymmetry": 0.2}}}, "structure": {"cell": {"a": 5.03, "c": 4.853}, "sites": [["Na", "1a", 0, 0, 0], ["Li", "1d", "1/3", "2/3", 0.5], ["Ge", "1f", "2/3", "1/3", 0.5], ["F", "6l", 0.3788, 0.0302, 0.2898]], "relaxed_in": "r²SCAN", "starting_structure": "a calculated one from the Alexandria database"}, "ground_state": {"method": "r²SCAN", "program": "dft", "energy_above_hull_meV_per_atom": 0, "magnetic_order": "none"}, "run_times": {"this_property": ["r²SCAN single point with electric field gradients (9 atoms, 8×8×8 k-mesh): 20 s on 4 vCPUs (Intel Xeon)."]}}